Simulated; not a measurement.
{"formula": "C12N2F10", "space_group": "C2/c", "property": "refractive index and optical absorption", "method": {"name": "r²SCAN+rVV10 by independent particles, moved to HSE06's gap, without excitons, local fields, phonons or spin–orbit coupling", "program": "dft", "known_error": "In our tests on three crystals of molecules or rare-gas atoms the refractive index was 6 to 9% too high, partly because their relaxed cells are denser than the measured ones."}, "notes": ["Local fields, which are strong in a molecule or a molecular ion, would lower the index most along its bonds, and can halve the birefringence.", "The onsets rest on HSE06's gap, which is too narrow in such crystals, and leave out excitons, which lower a real edge and so take back much of that error, or reverse it. In our two tests, that gap lay 0.3 and 0.4 eV above the measured edge of absorption.", "Coordinates of k are in the reciprocal axes of the conventional cell.", "The remaining notes are on the crystal's structure and ground state.", "In a crystal of molecules, the gap in r²SCAN+rVV10 was typically 35 to 45% narrower than by G₀W₀ in our tests."], "values": {"refractive_index_at_long_wavelengths": 1.85, "electronic_permittivity": 3.56, "refractive_index_at_589_nm": 2.0, "refractive_index_at_589_nm_by_polarisation": {"at 47° from a": 1.43, "along b": 1.9, "at 40° from c": 2.67}, "birefringence_at_long_wavelengths": 0.891, "birefringence_at_589_nm": 1.24, "abbe_number": 5.5, "onset_of_direct_absorption_at_1_per_μm_eV": 2.99, "onset_above_band_gap_eV": 0.15, "onset_of_direct_absorption_at_10_per_μm_eV": 3.06, "direct_absorption_at_589_nm_per_μm": 0, "efficiency_of_an_ideal_solar_cell_0.5_μm_thick_by_direct_absorption_percent": 4.8}, "structure": {"cell": {"a": 16.554, "b": 7.458, "c": 8.677, "beta": 97.1}, "sites": [["C", "8f", 0.0777, 0.2181, 0.3687], ["C", "8f", 0.0957, 0.3903, 0.3228], ["C", "8f", 0.1093, 0.071, 0.2983], ["C", "8f", 0.1464, 0.4135, 0.2094], ["C", "8f", 0.1604, 0.0955, 0.1856], ["C", "8f", 0.1813, 0.2681, 0.1382], ["N", "8f", 0.2326, 0.3149, 0.0297], ["F", "8f", 0.0301, 0.1937, 0.4788], ["F", "8f", 0.0634, 0.4695, 0.8872], ["F", "8f", 0.0902, 0.0934, 0.8404], ["F", "8f", 0.163, 0.4199, 0.6696], ["F", "8f", 0.1885, 0.0514, 0.6241]], "relaxed_in": "r²SCAN+rVV10", "starting_structure": "a measured one from the Crystallography Open Database"}, "ground_state": {"method": "r²SCAN+rVV10", "program": "dft", "energy_above_hull_meV_per_atom": 383, "magnetic_order": "none"}, "notes_on_the_results": {"notes": ["Every transition is moved up by 0.86 eV, which makes the least direct gap 2.91 eV, as in HSE06. The band gap in HSE06 is 2.83 eV, and without phonons nothing is absorbed between the two.", "The transition across r²SCAN+rVV10's least direct gap, at the zone-boundary point k = (1, 0, 0), is forbidden or nearly so: its Kane energy 2|p|²/m is under 0.01 eV. The first transition at that point whose mean Kane energy is 1 eV or more lies 0.21 eV higher.", "Some polarisation reaches 1 per μm at 2.93 eV, and at 3.45 eV all of them do, a spread of 0.52 eV. The first polarisation lies along b and the last at 44° from a, 90° apart.", "Up to 10 eV, the mean ε₂, smoothed by 0.1 eV, has 5 peaks, of which the lowest in energy and the most prominent are 8.1 at 3.2 eV, 4.3 at 6.3 eV, 2.4 at 7.2 eV and 0.58 at 8.3 eV.", "The mean indices, the absorption, its onsets and the efficiency are from n and k averaged over the three principal polarisations, whose permittivities are the eigenvalues of the complex tensor. The electronic permittivity is the mean of those eigenvalues in the static limit, and so needn't be the mean index squared.", "Sunlight (AM1.5G) offers 2.8 mA/cm² above the band gap of 2.83 eV, of which a film 500 nm thick on a mirror, with no reflection at its front, absorbs 2.1 by direct transitions. With only the radiative loss of a perfect absorber with that gap, a film's efficiency would be 4.8%.", "At photon energies where a polarisation has a negative ε₁ and an ε₂ under 0.05, it reflects light and hardly absorbs it, so its k counts as zero in the absorption, the onsets and the efficiency.", "The remaining notes are on the crystal's structure and ground state.", "Its volume ends 9% smaller than in the measured structure from which it began. The calculation leaves out thermal and zero-point expansion."]}, "run_times": {"this_property": ["HSE06 single point with band energies (48 atoms, 18 k-points, bands at 7 k-points): 32 s on 16 vCPUs (AMD EPYC).", "r²SCAN+rVV10 single point with independent-particle optics (48 atoms, 36 k-points, 252 bands, k·p interpolation between the k-points): 48 s on 16 vCPUs (AMD EPYC).", "r²SCAN+rVV10 single point with independent-particle optics (48 atoms, 36 k-points, 1 k-point for the optics, 64 empty bands): 23 s on 16 vCPUs (AMD EPYC).", "Together these used 27 vCPU-minutes."]}}